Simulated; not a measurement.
{"formula": "Ba3SnO5", "space_group": "I4/mcm", "property": "Seebeck coefficient against doping and temperature", "of": {"carriers": "holes"}, "method": {"name": "Boltzmann equation at a constant relaxation time, on r²SCAN's bands with spin–orbit coupling", "program": "The DFT code and BoltzTraP2 26.3.1", "known_error": "In our only tests with gaps over 1 eV in r²SCAN, on three oxides and TiCoSb, whose gaps reach 2.2 eV, it fell short of all 14 measured coefficients, typically by a third."}, "notes": ["BoltzTraP2 interpolated the bands from 342 k-points that symmetry leaves distinct, and misses further points near the edges by about 1 meV.", "Each mass is that of one parabolic band with as many holes and the same conductivity or Seebeck coefficient.", "While one sign of carrier conducts, the coefficient depends on how the relaxation time changes with energy, and not on its length. The second set of values has scattering in proportion to the density of states, which in doped crystals missed measurements by more, nearly always falling short, and sometimes had the wrong sign.", "Doping only moves the Fermi level in the static crystal's bands, which is crude at 10²¹ per cm³. Phonon drag and polarons are left out, and whether the crystal can be so doped or so heated isn't calculated.", "The remaining notes are on the crystal's structure and ground state.", "The gap of an oxide of Zn, Cd, In or tetravalent Sn in r²SCAN is often half the real one."], "caution": "Some of these results are doubtful; see the notes after them.", "values": {"net_doping_per_cm3": [1e+18, 1e+19, 1e+20, 1e+21], "seebeck_coefficient_microvolt_per_K": {"300 K": [739, 541, 345, 158], "600 K": [801, 603, 404, 205], "900 K": [823, 625, 426, 224]}, "seebeck_coefficient_with_scattering_by_density_of_states_microvolt_per_K": {"300 K": [684, 487, 297, 150], "600 K": [807, 609, 412, 224], "900 K": [840, 642, 444, 245]}, "seebeck_coefficient_by_axis_microvolt_per_K": {"a": {"300 K": [739, 541, 345, 158], "600 K": [801, 603, 404, 205], "900 K": [822, 624, 425, 224]}, "c": {"300 K": [746, 548, 357, 168], "600 K": [808, 619, 422, 227], "900 K": [1036, 841, 644, 466]}}, "conductivity_over_relaxation_time_1e18_per_ohm_m_s": {"300 K": [0.017, 0.17, 1.7, 17], "600 K": [0.017, 0.17, 1.7, 18], "900 K": [0.017, 0.17, 1.7, 17]}, "conductivity_over_relaxation_time_by_axis_1e18_per_ohm_m_s": {"a": {"300 K": [0.025, 0.25, 2.5, 26], "600 K": [0.026, 0.26, 2.6, 26], "900 K": [0.026, 0.26, 2.6, 26]}, "c": {"300 K": [7.2e-05, 0.00072, 0.0072, 0.083], "600 K": [7.4e-05, 0.00075, 0.0076, 0.076], "900 K": [0.00012, 0.0012, 0.012, 0.14]}}, "fermi_level_below_the_valence_band_top_eV": {"300 K": [-0.15, -0.09, -0.03, 0.05], "600 K": [-0.36, -0.24, -0.12, 0.02], "900 K": [-0.57, -0.4, -0.22, -0.02]}, "conductivity_mass_in_electron_masses": {"300 K": [1.7, 1.7, 1.7, 1.6], "600 K": [1.6, 1.6, 1.6, 1.6], "900 K": [1.6, 1.6, 1.6, 1.6]}, "seebeck_mass_in_electron_masses": {"300 K": [6.7, 6.7, 6.7, 6.6], "600 K": [5.4, 5.4, 5.4, 5.0], "900 K": [4.3, 4.3, 4.2, 3.9]}, "highest_power_factor_over_relaxation_time_1e10_W_per_m_K2_s": {"300 K": 44, "600 K": 74, "900 K": 87}, "doping_at_that_power_factor_per_cm3": {"300 K": 1e+21, "600 K": 1e+21, "900 K": 1e+21}, "seebeck_coefficient_at_that_power_factor_microvolt_per_K": {"300 K": 158, "600 K": 205, "900 K": 224}, "gap_of_these_bands_eV": 1.94}, "structure": {"cell": {"a": 7.317, "c": 12.409}, "sites": [["Ba", "4a", 0, 0, 0.25], ["Ba", "8h", 0.1812, 0.6812, 0], ["Sn", "4b", 0, 0.5, 0.25], ["O", "4c", 0, 0, 0], ["O", "16l", 0.1474, 0.6474, 0.3481]], "relaxed_in": "r²SCAN", "starting_structure": "a calculated one from the Alexandria database"}, "ground_state": {"method": "r²SCAN", "program": "dft", "energy_above_hull_meV_per_atom": 111, "magnetic_order": "none"}, "notes_on_the_results": {"notes": ["The bands have a gap of 1.94 eV, against a gap of 1.95 eV without spin–orbit coupling.", "Within 0.3 eV of their top, the valence bands have maxima at Γ (one valley), at Γ (one valley, 0.04 eV lower) and at the zone-boundary point k = (0.5, 0.5, 0.5) (one valley, 0.10 eV lower). Here k is in the reciprocal axes of the conventional cell. Valleys with a barrier of under 15 meV between them count as one.", "The values without an axis are for grains of all orientations side by side. It can conduct under 5% as well along c as it does at best, so the coefficient there is of little use.", "The highest power factor is sought among the dopings of 10¹⁷ to 10²¹ per cm³ that give the coefficient the carriers' own sign, and leave the Fermi level within 0.5 eV of the gap. At 300, 600 and 900 K it is still rising at one of those limits."]}, "run_times": {"this_property": ["r²SCAN+SOC single point with band energies, 3 runs (18 atoms, 32 k-points): from 28 s (bands at 18 k-points) to 3.0 min (bands at 251 k-points) on 16 vCPUs (Intel Xeon), summing to 4.7 min.", "BoltzTraP2, band interpolation and Boltzmann transport (18 atoms, 8 bands, 342 irreducible k-points): 5 s on 4 vCPUs (AMD EPYC).", "BoltzTraP2, band interpolation and search for valleys (18 atoms, 8 bands, 342 irreducible k-points): 4 s on 4 vCPUs (AMD EPYC).", "Together these used 76 vCPU-minutes."]}}